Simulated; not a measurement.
{"formula": "KMn3AlO8", "space_group": "Cm", "property": "magnetic ordering temperature, exchange couplings and magnons", "method": {"name": "r²SCAN+U (U = 1.7 eV on Mn) fit to collinear orders' energies, with a classical Monte Carlo", "program": "The DFT code and UppASD 6.0.2", "known_error": "On oxides and fluorides with a U it was mostly too low, and came within a quarter of the measured ordering temperature for 7 of 9 in our first test but only 1 of 11 in a second, where it gave 0.1 to 2 times the measured one, and it was far too high for a ferromagnetic iodide."}, "notes": ["The couplings are from the energies of collinear orders, with the relaxed crystal held. 45 runs were made, in cells of up to 39 atoms. The k-meshes have 75 to 240 points.", "The magnons are from linear spin-wave theory without anisotropy.", "The Curie–Weiss temperature is much rougher than an ordering temperature, and can have the wrong sign where couplings compete.", "A coupling's neighbours are the number of such pairs that an atom of its first site has, on average.", "With the same couplings, quantum spins S would have mean-field and Curie–Weiss temperatures (S + 1)/S times as large as these classical ones.", "With a U the couplings and magnons may still be too strong. Classical spins order too low, which can hide that in the temperature.", "An element's sites are numbered as they come in the structure.", "The remaining notes are on the crystal's structure and ground state.", "In our tests on oxides, the gap in r²SCAN with a U missed measured ones by 0.5 eV on average, and was about as often too wide as too narrow.", "r²SCAN+U can choose the wrong magnetic order, or give one to a crystal that really has none."], "caution": "Some of these results are doubtful; see the notes after them.", "structure": {"cell": {"a": 13.647, "b": 2.872, "c": 9.711, "beta": 134.91}, "sites": [["K", "2a", 0, 0, 0], ["Mn", "2a", 0.1598, 0, 0.8254], ["Mn", "2a", 0.3375, 0, 0.48], ["Mn", "2a", 0.6707, 0, 0.5167], ["Al", "2a", 0.853, 0, 0.1866], ["O", "2a", 0.0467, 0, 0.3795], ["O", "2a", 0.3037, 0, 0.6457], ["O", "2a", 0.3353, 0, 0.2903], ["O", "2a", 0.3492, 0, 0.0504], ["O", "2a", 0.6547, 0, 0.9485], ["O", "2a", 0.6724, 0, 0.7108], ["O", "2a", 0.7034, 0, 0.354], ["O", "2a", 0.9608, 0, 0.6176]], "relaxed_in": "r²SCAN+U (U = 1.7 eV on Mn)", "starting_structure": "a guess, made by putting other elements into another crystal's structure, and relaxing or resizing it with learned potentials"}, "values": {"neel_temperature_K": 56, "mean_field_temperature_K": 103, "curie_weiss_temperature_K": 18, "model_keeps_the_order": true, "magnon_bandwidth_meV": 36, "fastest_magnon_speed_km_per_s": 2.3, "slowest_magnon_speed_km_per_s": 1.2, "mean_spins_with_what_they_induce_μB": {"Mn1": 3.0, "Mn2": 3.0, "Mn3": 3.0}, "chief_couplings": [{"pair": "Mn1–Mn1", "distance_Å": 2.87, "neighbours": 2, "spins": "parallel", "J_meV": 9.1}, {"pair": "Mn1–Mn1", "distance_Å": 5.74, "neighbours": 2, "spins": "parallel", "J_meV": -1.0}, {"pair": "Mn2–Mn2", "distance_Å": 2.87, "neighbours": 2, "spins": "parallel", "J_meV": 5.4}, {"pair": "Mn2–Mn2", "distance_Å": 5.74, "neighbours": 2, "spins": "parallel", "J_meV": -0.8}, {"pair": "Mn3–Mn3", "distance_Å": 2.87, "neighbours": 2, "spins": "parallel", "J_meV": 1.9}, {"pair": "Mn3–Mn3", "distance_Å": 5.74, "neighbours": 2, "spins": "parallel", "J_meV": -1.1}, {"pair": "Mn2–Mn3", "distance_Å": 2.92, "neighbours": 2, "spins": "parallel", "J_meV": 2.7}, {"pair": "Mn2–Mn3", "distance_Å": 4.3, "neighbours": 1, "spins": "parallel", "J_meV": -0.11}, {"pair": "Mn2–Mn3", "distance_Å": 5.0, "neighbours": 2, "spins": "parallel", "J_meV": 1.1}, {"pair": "Mn2–Mn3", "distance_Å": 5.17, "neighbours": 2, "spins": "parallel", "J_meV": -0.48}, {"pair": "Mn2–Mn3", "distance_Å": 7.18, "neighbours": 2, "spins": "parallel", "J_meV": -0.07}, {"pair": "Mn1–Mn3", "distance_Å": 3.42, "neighbours": 2, "spins": "opposed", "J_meV": -5.5}, {"pair": "Mn1–Mn3", "distance_Å": 5.31, "neighbours": 2, "spins": "opposed", "J_meV": -0.43}, {"pair": "Mn1–Mn3", "distance_Å": 5.79, "neighbours": 2, "spins": "opposed", "J_meV": 0.27}, {"pair": "Mn1–Mn2", "distance_Å": 3.44, "neighbours": 2, "spins": "opposed", "J_meV": -2.2}, {"pair": "Mn1–Mn2", "distance_Å": 4.95, "neighbours": 1, "spins": "parallel", "J_meV": 1.7}, {"pair": "Mn1–Mn2", "distance_Å": 5.32, "neighbours": 2, "spins": "opposed", "J_meV": -0.07}, {"pair": "Mn1–Mn2", "distance_Å": 5.35, "neighbours": 1, "spins": "opposed", "J_meV": 0.15}, {"pair": "Mn1–Mn2", "distance_Å": 5.73, "neighbours": 2, "spins": "parallel", "J_meV": 0.35}, {"pair": "Mn1–Mn2", "distance_Å": 6.07, "neighbours": 2, "spins": "opposed", "J_meV": 0.25}]}, "ground_state": {"method": "r²SCAN+U", "program": "dft", "energy_above_hull_meV_per_atom": 0, "magnetic_order": "antiferromagnetic"}, "notes_on_the_results": {"notes": ["They are fitted to E = −Σ J e·e over pairs of unit vectors, so a positive J favours parallel spins. There are 32 couplings, out to 7.2 Å, which take in those of longer bonds. Of the couplings, 12 are too small to tell from none, and taken as none. The fit misses the energies by 0.03 meV per spin, where those energies span 20 meV per spin.", "All of one atom's couplings add up to: Mn1 +33.8, Mn2 +21.8, Mn3 +19.2 meV. In such a sum each counts as positive where it favours this order. In the model, parallel spins lie 10 meV per spin above this order, with the structure held.", "In the model this order is stable against every small turn, so no spiral, canting or other order lies lower.", "In one direction its order has next to no stiffness, since its layers or chains are hardly coupled or since couplings cancel, and a lone layer or chain of such spins never quite orders. So the Monte Carlo's figure is only an estimate: the temperature at which the order spreads across the finite sample that was simulated, or across one of its layers. Whether and where the real crystal orders would depend on its anisotropy and on quantum fluctuations, which are left out."]}, "run_times": {"this_property": ["r²SCAN+U single point, 45 runs (spin-polarised): from 41 s (13 atoms, 240 k-points) to 9.2 min (39 atoms, 96 k-points) on 4 vCPUs (Intel Xeon), summing to 2.7 h.", "UppASD, classical Heisenberg Monte Carlo temperature scan with the model's ground state and spin waves (6 spins and 62 couplings per cell, supercells of some thousands of spins): 42 s on 16 vCPUs (AMD EPYC).", "Together these used 11 vCPU-hours."]}}